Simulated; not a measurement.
{"formula": "ScMnRu", "space_group": "Imma", "property": "electric field gradients and quadrupole couplings", "method": {"name": "r²SCAN", "program": "dft", "known_error": "In our tests on 74 crystals, none a known magnet or with a U, 83 quadrupole couplings lay typically 10% from the measured ones, but small ones can be far off, and in four salts with nearly degenerate d orbitals Fe's Mössbauer splittings were mostly 1.6 to 3 times too large."}, "notes": ["The gradients are for atoms at rest. Vzz is the tensor's principal value of largest size. A coupling is the size of eQVzz/h, for the isotope's tabulated quadrupole moment Q (Stone, IAEA, INDC(NDS)-0833, 2021).", "The gradients are those of the magnetic state, whose order, uneven filling of the orbitals or slight distortion can give a site a gradient or an asymmetry that the structure's symmetry forbids. Where it makes a site's atoms differ, the largest is given. An NQR line leaves out the hyperfine field of that order, which would split it.", "The remaining notes are on the crystal's structure and ground state.", "r²SCAN can give a metal moments that are too large, or that the real one lacks, and can choose the wrong order.", "r²SCAN's large moments on Mn made several metals' volumes over 5% too large in our tests."], "caution": "Some of these results are doubtful; see the notes after them.", "structure": {"cell": {"a": 5.005, "b": 5.245, "c": 7.39}, "sites": [["Sc", "4e", 0, 0.25, 0.6262], ["Mn", "4c", 0.25, 0.25, 0.25], ["Ru", "4a", 0, 0, 0]], "relaxed_in": "r²SCAN", "starting_structure": "a calculated one from the Alexandria database"}, "values": {"sites": {"Sc": {"Vzz_1e21_V_per_m2": -0.6, "asymmetry": 0.27, "Vzz_axis": "along a", "isotope": "45Sc", "quadrupole_coupling_size_MHz": 3.21, "highest_NQR_line_MHz": 0.682}, "Mn": {"Vzz_1e21_V_per_m2": -5.37, "asymmetry": 0.54, "isotope": "55Mn", "quadrupole_coupling_size_MHz": 42.8, "highest_NQR_line_MHz": 12.2}, "Ru": {"Vzz_1e21_V_per_m2": -4.05, "asymmetry": 0.43, "isotope": "101Ru", "quadrupole_coupling_size_MHz": 45.0, "highest_NQR_line_MHz": 13.1}}}, "ground_state": {"method": "r²SCAN", "program": "dft", "energy_above_hull_meV_per_atom": 6, "magnetic_order": "antiferromagnetic"}, "notes_on_the_results": {"notes": ["At Mn and Ru, a coarser mesh of k-points may change the gradient by up to a quarter, or by 0.04 × 10²¹ V/m² where it is small."]}, "run_times": {"this_property": ["r²SCAN single point with electric field gradients, 2 runs (6 atoms, spin-polarised): 54 s (2,000 k-points) and 1.9 min (16×16×16 k-mesh) on 16 vCPUs (AMD EPYC)."]}}